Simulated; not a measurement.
{"formula": "Ca3Ti2Si3O12", "space_group": "Ia-3d", "property": "refractive index and optical absorption", "method": {"name": "r²SCAN+U by independent particles, moved to HSE06's gap, without excitons, local fields, phonons or spin–orbit coupling", "program": "dft", "known_error": "We have no test on magnets, and in our tests on 54 other crystals with direct gaps over 1.2 eV, it missed the refractive index measured below the gap by 3% on average."}, "notes": ["In a magnet one shift for all transitions is crude, and those within an ion's own shell, which colour many such crystals, are missing.", "The onsets share the error of HSE06's gap. In our tests on seven magnetic oxides of Ti or V, HSE06's gap was 0.9 to 2.2 eV wider than the measured one.", "The remaining notes are on the crystal's structure and ground state.", "r²SCAN+U can choose the wrong magnetic order, or give one to a crystal that really has none.", "A U can give moments to a compound with one d electron that really has none, as it does the metal SrVO₃, and VO₂, whose ions really pair."], "caution": "The crystal's structure or ground state is in some doubt; see the notes after the results.", "structure": {"cell": {"a": 12.166}, "sites": [["Ca", "24c", 0.125, 0, 0.25], ["Ti", "16a", 0, 0, 0], ["Si", "24d", 0.375, 0, 0.25], ["O", "96h", 0.0403, 0.0485, 0.6567]], "relaxed_in": "r²SCAN+U (U = 1.4 eV on Ti)", "starting_structure": "a calculated one from the Materials Project"}, "values": {"refractive_index_at_long_wavelengths": 1.81, "electronic_permittivity": 3.27, "refractive_index_at_589_nm": 1.83, "abbe_number": 44, "onset_of_direct_absorption_at_1_per_μm_eV": 3.86, "onset_above_band_gap_eV": 0.73, "onset_of_direct_absorption_at_10_per_μm_eV": 6.19, "direct_absorption_at_589_nm_per_μm": 0, "efficiency_of_an_ideal_solar_cell_0.5_μm_thick_by_direct_absorption_percent": 0.4}, "ground_state": {"method": "r²SCAN+U", "program": "dft", "energy_above_hull_meV_per_atom": 0, "magnetic_order": "antiferromagnetic", "kind_of_order_is_decided_in_this_method": false}, "notes_on_the_results": {"notes": ["Every transition is moved up by 1.14 eV, which makes the least direct gap 3.12 eV, as in HSE06. That is also its band gap.", "The transition across r²SCAN+U's least direct gap, at H, is forbidden or nearly so: its Kane energy 2|p|²/m is under 0.01 eV. No transition at that point up to 3.0 eV higher has a mean Kane energy of 1 eV.", "Direct absorption that is under 1 per μm, but can still matter in a thick piece, begins at the least direct gap of 3.12 eV.", "Up to 10 eV, the mean ε₂, smoothed by 0.1 eV, has peaks of 0.27 at 4.4 eV, 1.8 at 6.5 eV, 2.4 at 7.0 eV and 3.9 at 9.0 eV.", "Sunlight (AM1.5G) offers 1.3 mA/cm² above the band gap of 3.12 eV, of which a film 500 nm thick on a mirror, with no reflection at its front, absorbs 0.2. With only the radiative loss of a perfect absorber with that gap, a film's efficiency would be 0.4%.", "The remaining notes are on the crystal's structure and ground state.", "The magnetic order is undecided, since the lowest states are too close to rank with confidence.", "The gap depends on the order: in r²SCAN+U and on the same k-points, another state, with a net moment of 0.5 μB per formula unit, has a gap that is 0.06 eV narrower."]}, "run_times": {"this_property": ["HSE06 single point (80 atoms, 2×2×2 k-mesh, spin-polarised): 47 s on 32 vCPUs (AMD EPYC).", "r²SCAN+U single point with independent-particle optics (80 atoms, 4×4×4 k-mesh, 583 bands, k·p interpolation between the k-points, spin-polarised): 1.8 min on 16 vCPUs (AMD EPYC).", "r²SCAN+U single point with independent-particle optics (80 atoms, 4×4×4 k-mesh, 1 k-point for the optics, 206 empty bands, spin-polarised): 86 s on 16 vCPUs (AMD EPYC).", "Together these used 77 vCPU-minutes."]}}